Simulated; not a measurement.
{"formula": "CoNi2Cu2", "space_group": "P-3m1", "property": "electric field gradients and quadrupole couplings", "method": {"name": "r²SCAN", "program": "our DFT code", "known_error": "In our tests on 74 crystals, none a known magnet or with a U, 83 quadrupole couplings lay typically 10% from the measured ones, but small ones can be far off, and in four salts with nearly degenerate d orbitals Fe's Mössbauer splittings were mostly 1.6 to 3 times too large."}, "notes": ["The gradients are for atoms at rest. Vzz is the tensor's principal value of largest size. A coupling is the size of eQVzz/h, for the isotope's tabulated quadrupole moment Q (Stone, IAEA, INDC(NDS)-0833, 2021).", "The gradient at Ni is less sure than the known error says. In our repeats of gradients over 0.3 × 10²¹ V/m² that passed our other checks, our DFT code's and VASP's sizes differed by over a quarter at 17 of 48 sites of Ni and 12 of 44 of Ir, against 4% of all others.", "The gradients are those of the magnetic state, whose order, uneven filling of the orbitals or slight distortion can give a site a gradient or an asymmetry that the structure's symmetry forbids. Where it makes a site's atoms differ, the largest is given. An NQR line leaves out the hyperfine field of that order, which would split it.", "The remaining notes are on the crystal's structure and ground state.", "r²SCAN puts the magnetic metals Cr, Fe and Co too low in energy beside many of their compounds, so one that has been made can seem unstable, most of all where that element is among its competing phases.", "r²SCAN can give a metal moments that are too large, or that the real one lacks, and can choose the wrong order."], "caution": "Some of these results are doubtful; see the notes after them.", "values": {"sites": {"Co": {"Vzz_1e21_V_per_m2": 2.83, "asymmetry": 0.0, "isotope": "59Co", "quadrupole_coupling_size_MHz": 28.8, "highest_NQR_line_MHz": 6.16}, "Ni": {"Vzz_1e21_V_per_m2": -0.2, "asymmetry": 0.0, "isotope": "61Ni", "quadrupole_coupling_size_MHz": 0.796, "highest_NQR_line_MHz": 0.398}, "Cu": {"Vzz_1e21_V_per_m2": -0.19, "asymmetry": 0.0, "Vzz_axis": "along c", "isotope": "63Cu", "quadrupole_coupling_size_MHz": 1.03, "highest_NQR_line_MHz": 0.514}}}, "structure": {"cell": {"a": 2.478, "c": 10.25}, "sites": [["Co", "1a", 0, 0, 0], ["Ni", "2d", "1/3", "2/3", 0.1949], ["Cu", "2d", "1/3", "2/3", 0.6024]], "relaxed_in": "r²SCAN", "starting_structure": "a calculated one from the Alexandria database"}, "ground_state": {"method": "r²SCAN", "program": "our DFT code", "energy_above_hull_meV_per_atom": 36, "magnetic_order": "ferromagnetic", "kind_of_order_is_decided_in_this_method": false}, "notes_on_the_results": {"notes": ["At Cu, a coarser mesh of k-points changes the gradient by 25%.", "By Löwdin's projections, Cu's d orbitals hold 9.79 electrons, and dxy + dx²−y² − (dxz + dyz)/2 − dz² is 0.00, with z along the axis of Vzz. These counts move charge from anions to cations, so they compare only between sites with like neighbours, and to about 0.03 electron. A positive imbalance makes Vzz more positive, but uneven p orbitals, which aren't counted, often outweigh it.", "At Co and Ni, a coarser mesh of k-points may change the gradient by up to a quarter, or by 0.04 × 10²¹ V/m² where it is small.", "The remaining notes are on the crystal's structure and ground state.", "The magnetic order is undecided, since the lowest states are too close to rank with confidence."]}, "run_times": {"this_property": ["Our DFT code, r²SCAN single point with electric field gradients, 2 runs (5 atoms, spin-polarised): 43 s (4,500 k-points) and 66 s (7,776 k-points) on 16 vCPUs (AMD EPYC).", "Our DFT code, r²SCAN single point (5 atoms, 1,764 k-points, spin-polarised): 85 s on 4 vCPUs (AMD EPYC).", "Together these used 35 vCPU-minutes."]}}